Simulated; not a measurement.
{"formula": "YAg2Sb2", "space_group": "Cmcm", "property": "Bader charges", "method": {"name": "r²SCAN, with Bader's analysis of the density", "program": "our DFT code", "known_error": "In our tests on over 100 crystals, our DFT code's and VASP's mean charges of an element differed by 0.01 e in the median, and by about 0.3 e at most, in perchlorates, where our DFT code's match a calculation with all the electrons."}, "notes": ["Sites are numbered by element in the order of the structure's list, and are given only where an element's atoms differ by 0.05 e or more.", "A Bader charge is not an oxidation state: in a salt it's usually smaller, and in an alloy it also counts how the atoms share the space.", "Our own script averages the atoms' charges, and gives any maximum of the density on a bond between two like atoms of a non-metal or metalloid to those atoms.", "Electrons between the atoms, as in an electride, count as an atom's unless the density has a maximum there.", "The values leave out spin–orbit coupling."], "values": {"mean_charges_e": {"Y": 1.68, "Ag": -0.09, "Sb": -0.75}, "charges_of_unlike_sites_e": {"Sb1": -0.88, "Sb2": -0.63}, "mean_basin_volumes_Å3": {"Y": 16.6, "Ag": 19.1, "Sb": 30.4}}, "structure": {"cell": {"a": 4.313, "b": 24.993, "c": 4.292}, "sites": [["Y", "4c", 0, 0.1522, 0.25], ["Ag", "4c", 0, 0.5383, 0.25], ["Ag", "4c", 0, 0.9608, 0.25], ["Sb", "4c", 0, 0.3848, 0.25], ["Sb", "4c", 0, 0.7502, 0.25]], "relaxed_in": "r²SCAN", "starting_structure": "a calculated one from the Alexandria database"}, "ground_state": {"method": "r²SCAN", "program": "our DFT code", "energy_above_hull_meV_per_atom": 25, "magnetic_order": "none"}, "run_times": {"this_property": ["Our DFT code, r²SCAN single point with Bader charges (10 atoms, 384 k-points): 50 s on 4 vCPUs (AMD EPYC)."]}}